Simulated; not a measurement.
{"material": "amorphous Si₆₅Ta₃₅ oxynitride with 11% N", "family": "silicate, aluminate and oxynitride glasses", "design": {"Al": 0, "Mg": 0, "Sr": 0, "La": 0, "Y": 0, "Sc": 0, "Ta": 35, "Ti": 0, "nitrogen": 11}, "nominal_atomic_percent": {"Si": 21.23, "Ta": 11.43, "O": 59.93, "N": 7.41}, "method": "A learned potential (a NEP fitted to r²SCAN) cooled 16 melts of about 400 atoms from 3848 K at 7 K/ps in LAMMPS. Anions were kept from pairing in the melts, and any percentage of N in the name is of the anions. The densities and neighbours are the potential's, at 300 K, over the 16 that stayed amorphous. The mean coordination counts the anions around a cation, which lie within 2.1 Å of Si and 2.6 Å of Ta, or 0.1 Å more for nitrogen. The neighbours are counted in the same way. The rest are means over small cells, which the potential quenched faster. r²SCAN in the DFT code relaxed the atoms without spin, in a cell whose volume the potential had set, and HSE06 was run on the result. A gap lies between a cell's highest filled and lowest empty levels at Γ, so tail and defect states count. The formation energy is from the elements' crystals and O₂ and N₂ molecules, with no correction. The quench is many orders of magnitude faster than any real melt's, and the glass has no hydrogen or pores, so a deposited film may be denser or lighter. This composition may crystallise, unmix or lose nitrogen when it is really melted.", "check_against_measurements": {"summary": "This method's density was compared with 56 measurements on bulk silicate, aluminate and oxynitride glasses, of which 23 were new after the potential's last refit. It was 4% low on average and 11% low at worst, in the only glass with Ta, and a change between two glasses was off by 3.7% (root mean square). Only one glass had Ti, and every one with nitrogen also had Mg, Sr, Sc, Y or La. The number density is the same quantity over the known mean mass, so it has the same errors. No deposited film was compared, and nor was any gap, formation energy or coordination number.", "properties": {"density": {"bar": "met", "least_change_taken_as_resolved": "8%"}, "number density": {"bar": "met", "least_change_taken_as_resolved": "8%"}}}, "density_g_per_cm3": {"mean": 4.081, "standard_error": 0.02}, "atoms_per_nm3": {"mean": 65.958, "standard_error": 0.309}, "mean_coordination": {"mean": 4.381, "standard_error": 0.008}, "formation_energy_ev_per_atom": {"mean": -2.668, "standard_error": 0.003}, "r2scan_gap_ev": {"mean": 2.915, "standard_error": 0.167}, "hse06_gap_ev": {"mean": 3.859, "standard_error": 0.157}, "each_glass_density_g_per_cm3": [3.988, 4.119, 4.153, 4.091, 4.17, 4.037, 4.008, 4.025, 4.066, 4.213, 4.153, 4.009, 4.17, 4.111, 4.03, 3.946], "neighbours": {"Si": {"O": {"number": 3.555, "distance_angstrom": 1.627}, "N": {"number": 0.445, "distance_angstrom": 1.719}}, "Ta": {"O": {"number": 4.146, "distance_angstrom": 1.965}, "N": {"number": 0.944, "distance_angstrom": 2.003}}}, "small_cells": {"asked": 6, "relaxed": 6, "with_hse06": 6, "whose_relaxation_ended_early": 0, "with_crystalline_order": 0}, "run_times": ["a learned potential's quench at 7 K/ps in LAMMPS, 4 melts to a run, 4 runs (398 to 401 atoms): 3,138 to 4,382 s each on 4 vCPUs (AMD EPYC).", "a learned potential's quench of 6 small cells in LAMMPS (83 atoms): 206 s on 4 vCPUs (AMD EPYC).", "r²SCAN relaxation, 6 runs (76 to 83 atoms): 53 to 121 s each on 16 vCPUs (Intel Xeon).", "r²SCAN single point, 6 runs (76 to 83 atoms): 8 to 15 s each on 16 vCPUs (Intel Xeon).", "HSE06 single point, 6 runs (76 to 83 atoms): 18 to 26 s each on 16 vCPUs (Intel Xeon)."]}